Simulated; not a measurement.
{"formula": "NdFeO3", "space_group": "Pnma", "property": "relaxed structure and ground state", "method": {"name": "B3LYP", "program": "our DFT code", "in_general": "The crystal is relaxed with density functional theory in our DFT code, a plane-wave PAW code, using B3LYP, a hybrid functional that was fitted to molecules, with a fifth of exact exchange, with spin. DFT starts from a learned potential's guess (PET-MAD or PET-OMat) where that lies near the starting structure, and from the starting structure too where the guess goes far. A few collinear magnetic orders are tried wherever a moment survives, and the relaxation keeps the starting symmetry unless such an order lowers it. All this is at 0 K, for perfectly ordered crystals, without zero-point energy, spin–orbit coupling, a Hubbard U or long-range dispersion forces. Here r²SCAN relaxes each crystal first and searches its magnetic orders. B3LYP then relaxes it again on a coarser k-mesh, and its energy is corrected to the usual mesh by the change that r²SCAN shows between the two. In HSE06, where we tested it, that leaves an error of about 2 meV per atom in an insulator, and up to 20 in a metal. Where both functionals give a crystal no moments and a gap of over 0.15 eV, and r²SCAN shows that the coarser mesh displaces its structure, that is corrected in the same way.", "caveats": ["Holding 4f in the core can leave false steps in formation energy against La and Lu, which keep it in the valence. We haven't measured them in B3LYP. A frozen 4f shell overstates the lanthanides' contraction. In our r²SCAN tests against measured cells, insulators' volumes were typically 2% too large with Pr or Nd and 1 to 2% too small with Dy to Tm, against 0.5% too large with Y, La or Lu.", "Our PAW files hold the 4f electrons of Nd in the core, as those of a trivalent ion, so its 4f moments and levels are left out unless a method treats that shell by name."]}, "notes": ["Nd is calculated as trivalent, with its 4f electrons held in the core, so their moment and levels are left out. Its PAW file is pslibrary's, regenerated by Quantum ESPRESSO 7.5's atomic code with an added f projector that was set by agreement with VASP.", "Holding 4f in the core can leave false steps in formation energy against La and Lu, which keep it in the valence. We haven't measured them in B3LYP. A frozen 4f shell overstates the lanthanides' contraction. In our r²SCAN tests against measured cells, insulators' volumes were typically 2% too large with Pr or Nd and 1 to 2% too small with Dy to Tm, against 0.5% too large with Y, La or Lu."], "structure": {"cell": {"a": 5.688, "b": 7.83, "c": 5.487}, "sites": [["Nd", "4c", 0.0563, 0.25, 0.4866], ["Fe", "4a", 0, 0, 0], ["O", "4c", 0.4731, 0.25, 0.5902], ["O", "8d", 0.2044, 0.5479, 0.7048]], "relaxed_in": "B3LYP", "starting_structure": "a measured one from the Crystallography Open Database", "before_relaxation": {"space_group": "Pnma", "cell": {"a": 5.589, "b": 7.762, "c": 5.449}, "sites": [["Nd", "4c", 0.0491, 0.25, 0.4891], ["Fe", "4a", 0, 0, 0], ["O", "4c", 0.476, 0.25, 0.5866], ["O", "8d", 0.2051, 0.5459, 0.7045]]}}, "values": {"volume_Å3_per_atom": 12.22, "density_g_per_cm3": 6.74, "formation_energy_eV_per_atom": -2.774, "band_gap_eV": 3.53, "least_direct_gap_eV": 3.53, "magnetic_order_without_4f_moments": "antiferromagnetic", "net_spin_moment_without_4f_moments_μB_per_formula_unit": 0.0, "largest_atomic_spin_moment_without_4f_moments_μB": 3.92}, "measured": ["Measured at 293 K: a = 5.589 Å, b = 7.762 Å and c = 5.449 Å (Streltsov and Ishizawa, Acta Crystallographica B, 1999; COD 2003124). The relaxed volume is 3.4% larger. In the measured cell, the relaxed fractional coordinates put every atom within 0.05 Å of its measured place."], "notes_on_the_results": {"notes": ["Relaxed NdFeO₃: space group Pnma, 20 atoms in the primitive cell, 12.22 Å³ per atom, 6.74 g/cm³", "Neighbours: Nd has 8 O at 2.37 to 2.75 Å [1 more O at 3.20 Å]. Fe has 6 O (2 at 2.02, 2 at 2.03 and 2 at 2.06 Å) [FeO₆ octahedron]. O1 has 2 Fe at 2.02 Å (150° apart) and 2 Nd at 2.37 and 2.44 Å. O2 has 2 Fe at 2.03 and 2.06 Å (151° apart) and 3 Nd (1 at 2.41, 1 at 2.60 and 1 at 2.75 Å). The shortest Nd–Fe distance is 3.19 Å, Nd–Nd 3.85 Å and Fe–Fe 3.91 Å.", "Formation energy: −2.774 eV per atom, from double hcp Nd (space group P6_3/mmc), ferromagnetic bcc Fe (space group Im-3m) and O₂ molecules.", "Magnetism: antiferromagnetic, with no net moment. Spins are opposed in all of the Fe–Fe pairs at 3.91 Å and in all at 3.95 Å. The spins form alternating (110) layers, 2.3 Å apart. The pairs that O bridges at over 140° are Fe–O–Fe at 3.91 Å (150°) and 3.95 Å (151°), all opposed. The moments within atomic spheres, whose radii are about 0.4 of each atom's shortest bond and so grow with it, are Fe ±3.92 μB. Nd's 4f moment is left out, since its 4f electrons are held in the core. r²SCAN searched the magnetic orders from 18 collinear starts, and its best with opposed spins was then relaxed in B3LYP, as were parallel spins. In B3LYP it lies 221 meV per Fe below them. In r²SCAN itself, the best order with opposed spins lies 298 meV per Fe below parallel spins. The parallel state has little or no gap there.", "r²SCAN had relaxed the crystal to 11.87 Å³ per atom.", "Band gap (B3LYP): 3.53 eV, direct, at the zone-boundary point k = (0, 0.5, 0.5). On this structure r²SCAN's gap is 1.73 eV, and direct. Here k is in the reciprocal axes of the conventional cell."]}, "run_times": {"this_calculation": ["The learned potential PET-OMat, first guess at the structure, which DFT may not use (20 atoms): 13 s on 4 vCPUs (AMD EPYC).", "Our DFT code, r²SCAN single point, 9 runs (20 atoms): from 11 s (24 k-points, spin-polarised) to 23 s (72 k-points, spin-polarised, light settings) on 4 vCPUs (AMD EPYC), summing to 2.5 min.", "Our DFT code, r²SCAN single point, 20 runs (spin-polarised): from 7 s (20 atoms, 90 k-points, light settings) to 75 s (40 atoms, 48 k-points, light settings) on 16 vCPUs, summing to 8.3 min.", "Our DFT code, r²SCAN relaxation, 2 runs (20 atoms, spin-polarised): 12 s (36 k-points, 5 steps) and 43 s (180 k-points, 6 steps) on 16 vCPUs (Intel Xeon).", "Our DFT code, B3LYP single point, 4 runs (20 atoms, 24 k-points, spin-polarised): 1.7 to 2.7 min each on 16 vCPUs (AMD EPYC), summing to 8.9 min.", "Our DFT code, PBEsol+U single point, 2 runs (20 atoms, 18 k-points, spin-polarised): 7 to 22 s each on 4 vCPUs (AMD EPYC).", "Our DFT code, B3LYP relaxation, 2 runs (20 atoms, 24 k-points, spin-polarised, 6 steps): 7.7 to 11 min each on 16 vCPUs.", "Our DFT code, r²SCAN single point with band energies, 3 runs (20 atoms, 150 k-points, spin-polarised): from 10 s (bands at 10 k-points) to 21 s (bands at 55 k-points) on 16 vCPUs, summing to 45 s.", "Our DFT code, B3LYP single point with band energies (20 atoms, 36 k-points, bands at 4 k-points, spin-polarised): 4.4 min on 16 vCPUs (Intel Xeon).", "Together these used 11 vCPU-hours."]}}